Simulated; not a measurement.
{"formula": "MgV2Rh3", "space_group": "P4/mmm", "property": "magnetic ordering temperature, exchange couplings and magnons", "method": {"name": "r²SCAN linear response, with a classical Monte Carlo", "program": "The DFT code and UppASD 6.0.2"}, "notes": ["The spins are turned slightly, with all the electrons free to relax, and the energy is mapped on E = −Σ J e·e over pairs of unit vectors, so a positive J favours parallel spins.", "The model leaves out anisotropy, which can hold a collinear order against a small gain.", "The Curie–Weiss temperature is much rougher than an ordering temperature, and can have the wrong sign where couplings compete.", "A coupling's neighbours are the number of such pairs that an atom of its first site has, on average.", "The remaining notes are on the crystal's structure and ground state.", "r²SCAN can give a metal moments that are too large, or that the real one lacks, and can choose the wrong order."], "caution": "Some of these results are doubtful; see the notes after them.", "values": {"neel_temperature_K": null, "mean_field_temperature_K": null, "curie_weiss_temperature_K": 177, "model_keeps_the_order": false, "magnon_bandwidth_meV": null, "mean_spins_with_what_they_induce_μB": {"V": 1.05}, "chief_couplings": [{"pair": "V–V", "distance_Å": 2.86, "neighbours": 4, "spins": "parallel", "J_meV": 23.5}, {"pair": "V–V", "distance_Å": 3.48, "neighbours": 1, "spins": "opposed", "J_meV": -6.2}, {"pair": "V–V", "distance_Å": 4.05, "neighbours": 4, "spins": "parallel", "J_meV": -0.9}, {"pair": "V–V", "distance_Å": 5.72, "neighbours": 4, "spins": "parallel", "J_meV": -2.9}, {"pair": "V–V", "distance_Å": 6.4, "neighbours": 8, "spins": "parallel", "J_meV": -1.3}, {"pair": "V–V", "distance_Å": 6.84, "neighbours": 1, "spins": "parallel", "J_meV": -5.3}, {"pair": "V–V", "distance_Å": 7.41, "neighbours": 4, "spins": "parallel", "J_meV": 2.3}]}, "structure": {"cell": {"a": 2.861, "c": 10.321}, "sites": [["Mg", "1a", 0, 0, 0], ["V", "2g", 0, 0, 0.3313], ["Rh", "1d", 0.5, 0.5, 0.5], ["Rh", "2h", 0.5, 0.5, 0.1804]], "relaxed_in": "r²SCAN", "starting_structure": "a calculated one from the Alexandria database"}, "ground_state": {"method": "r²SCAN", "program": "dft", "energy_above_hull_meV_per_atom": 38, "magnetic_order": "antiferromagnetic"}, "notes_on_the_results": {"notes": ["In this calculation it is a metal.", "All of one atom's couplings add up to: V +67.6 meV. In such a sum each counts as positive where it favours this order. The model fades them out between 12 and 24 Å, and each sum is of the faded ones, though the chief couplings are given whole. In the model, parallel spins lie 11 meV per spin above this order, with the structure held.", "Cooled in UppASD, the model ends in a spiral or canted state, 3.1 meV per spin below this order. That gain is 8.4% of the cooled state's energy. In that state the V–V pairs at 2.86 Å that are parallel in this order have a mean cosine of +0.84, and the V–V pairs at 7.41 Å that are parallel in this order have a mean cosine of −0.84.", "In a classical Monte Carlo (UppASD) the cooled state orders at 95 K, against 285 K in mean field. Since that state isn't the collinear order that was calculated, neither of its temperatures is given as a value. Couplings from small turns may not hold so far from the calculated order, so they suggest only that turning some spins would lower it. Moments this small change their size as they turn, which the model leaves out, so the temperatures may be wrong by a factor of two or more.", "The response is on a k-mesh of 867 points, with a smearing of 0.1 eV.", "A metal's distant couplings converge slowly. In our test on 142 metals of up to 16 atoms, by the force theorem, a k-mesh 1.5 times as fine, with the couplings faded out by 36 Å, changed the mean-field temperature by a median 1%. It changed those stiffnesses and magnon speeds that we would give as values by a median 3%, and one in ten by over 14%, and it reversed the order's stability against small turns in 9 of the metals."]}, "run_times": {"this_property": ["r²SCAN single point (12 atoms, 98 k-points, spin-polarised, light settings): 14 s on 4 vCPUs (AMD EPYC).", "r²SCAN single point with exchange couplings (12 atoms, 867 k-points, spin-polarised): 22 min on 16 vCPUs (Intel Xeon).", "UppASD, classical Heisenberg Monte Carlo temperature scan with the model's ground state (4 spins and 2,736 couplings per cell, supercells of some thousands of spins): 16 min on 4 vCPUs (Intel Xeon).", "Together these used 7.0 vCPU-hours."]}}